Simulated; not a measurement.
{"formula": "Sc10C3Bi4", "space_group": "I4/mmm", "property": "optical response and colour of a metal", "method": {"name": "r²SCAN", "program": "dft", "known_error": "In our tests on 21 metals, its reflectance near 633 nm missed the measured one by 4 percentage points in the median, but by 19 to 28 in copper, TiN and AuAl₂, and in an earlier test by 38 in VN."}, "notes": ["The spectrum is that of independent particles, without local fields or spin–orbit coupling. The free electrons' damping isn't calculated, but taken as 0.1 eV. The transitions between bands are smeared by 0.1 eV, and their lifetimes, which would smooth peaks and dips, are left out.", "A reflectance is a flat surface's at normal incidence, and the colour is that of its mirror reflection in daylight. They and ε are means over polarisations. The film is free-standing and has that mean ε, and the sunlight is AM1.5G. The sphere is far smaller than the wavelength, and a value for a range is a mean over photon energy. The dip is the lowest clear local minimum from 390 to 750 nm, and its place is only rough.", "The lowest plasmon is taken as the first energy at which ε₁ rises through zero with an ε₂ under 2, or under 5 if that zero is sharp. The strongest peak of energy loss can lie far higher. Over 8 eV ε₁ often grazes zero, so the plasmon can be many eV wide, and another zero could have counted. Its energy hasn't been tested against measurement."], "structure": {"cell": {"a": 4.538, "c": 33.305}, "sites": [["Sc", "4c", 0, 0.5, 0], ["Sc", "4e", 0, 0, 0.0685], ["Sc", "4e", 0, 0, 0.2042], ["Sc", "8g", 0, 0.5, 0.1366], ["C", "2a", 0, 0, 0], ["C", "4e", 0, 0, 0.1375], ["Bi", "4e", 0, 0, 0.2968], ["Bi", "4e", 0, 0, 0.4316]], "relaxed_in": "r²SCAN", "starting_structure": "a calculated one from the Alexandria database"}, "values": {"unscreened_plasma_energy_of_free_electrons_eV": 2.96, "least_unscreened_plasma_energy_over_polarisations_eV": 1.79, "polarisation_of_plasmon_and_onset": "across c", "lowest_plasmon_eV": 15.02, "interband_onset_eV": null, "reflectance_percent": {"450 nm": 37, "550 nm": 33, "633 nm": 33, "650 nm": 33}, "permittivity_at_633_nm": {"ε1": 4.5, "ε2": 8.1}, "dip_in_reflectance": {"wavelength_nm": 610, "reflectance_percent": 32}, "interband_ε2": {"0.5 eV": 40, "0.75 eV": 20, "1 eV": 25, "1.25 eV": 18, "1.5 eV": 11, "2 eV": 7.9, "3 eV": 12, "5 eV": 9.9}, "colour_CIELAB": {"L*": 64, "a*": 1, "b*": -5, "C*": 5}, "sunlight_absorbed_by_an_opaque_piece_percent": 55, "daylight_through_a_10_nm_film_percent": 44, "width_of_hyperbolic_range_eV": 0.0, "absorption_of_a_small_sphere_in_water_um2_per_um3": {"400 to 700 nm": 13, "700 to 1350 nm": 9.9}, "mean_interband_ε2_from_800_to_2500_nm": 21}, "ground_state": {"method": "r²SCAN", "program": "dft", "energy_above_hull_meV_per_atom": 0, "magnetic_order": "none"}, "notes_on_the_results": {"notes": ["The free electrons' plasma energy is 2.96 eV (3.4 across c and 1.8 along c). The plasmon is given for light polarised across c, where the crystal conducts best. That polarisation's ε₁ first rises through zero at 0.79 eV, but with an ε₂ of 25 that is too damped to count as a plasmon. The lowest zero that is sharp, or has little loss, is the plasmon at 15.02 eV.", "Up to 8 eV, the mean ε₂ of the transitions between bands has a local peak of 17 at 4.0 eV. For light polarised across c, the ε₂ of the transitions between bands is already over 1 at 0.3 eV, the lowest energy that is looked at, so no onset is given. A clear window, in which it stays under 1 just above the plasmon, is looked for only where the plasmon lies under 5 eV.", "At 633 nm, depending on the polarisation, it reflects 33% across c and 31% along c, a contrast of 3 points by the unrounded values.", "Between 0.5 and 5 eV, a small sphere of it in water absorbs with its most prominent peak at 1.60 eV, where its cross-section for each volume is 18 μm² per μm³ and ε is −0.41 + 8.2i for the polarisation that absorbs most. By 5 eV that cross-section has risen further, to 54. The sphere's plasmon needs ε₁ near −3.5 and a small ε₂.", "From 0.94 eV to 1.15 eV, ε₁ is negative for one polarisation and positive for another, and that is the widest of several such stretches. But to count as hyperbolic it has to be larger in size than ε₂ in both, and no such range is 0.05 eV wide. Within that stretch it comes nearest at 1.04 eV, where ε is −5.1 + 27i across c and 3.7 + 21i along c."]}, "run_times": {"this_property": ["r²SCAN single point with independent-particle optics (17 atoms, 200 k-points, 247 bands, k·p interpolation between the k-points): 3.0 min on 4 vCPUs (AMD EPYC)."]}}